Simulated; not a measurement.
{"material": "amorphous SiO₂/largely crystalline HfO₂ with an oxide layer of 75% Ge and 25% In", "family": "dipole layers between amorphous silica and largely crystalline hafnia", "design": {"dopant": "In", "codopant": "Ge", "share": 75}, "added_cations_1e14_per_cm2": {"Ge": 5.44, "In": 1.81}, "method": "Learned potentials made this structure. NEP89 quenched the two films, and PET-MAD relaxed them, and then, with every mass set to 25 u, melted the middle of the stack at 5000 K, held it at 3200 K for 4.5 ps, cooled it to 1400 K in 9 ps and then to 100 K, and relaxed it. r²SCAN at 500 eV (PAW, Γ point, dipole correction) then relaxed it for up to 12 steps, towards 0.12 eV/Å. Atoms tagged 0 stayed where the potentials put them, and those tagged 2 moved as one body. The undoped stacks' and crystalline oxides' values were calculated beforehand in the DFT code, with the same PAW files. A threshold shift is the vacuum step of a blank, which is the same stack with a layer of HfO₂, less this stack's.", "check_against_measurements": "This method missed its check: for six elements, differences between mean shifts were 0.32 V off, where 0.25 was allowed and predicting no change gives 0.44. That supports a large change's direction, and not its size. The other quantities are unchecked. No measured shift was compared for Ge. No measured shift was compared for In.", "limits": "There is no silicon channel, gate metal or fixed charge, and the layer was put at the interface by hand. The potentials have no explicit long-range electrostatics. PET-MAD's energies favour large dipoles more than r²SCAN's do, so it probably exaggerates differences between layers. The slab's free faces can set its gap. The melt's height is fixed by an assumed volume for each oxide, which the added thickness mostly repeats.", "note": "This is one small glass. Its step scatters from glass to glass by 0.6 to 1.2 V, depending on the layer, so only the mean of many is a prediction. A state's shares are as the DFT code divides it among the atoms, and another division would give other shares.", "zero_of_the_shifts": "The blank only adds HfO₂ to HfO₂, which should shift nothing, yet its vacuum step lies 0.26 ± 0.05 V from that of the stack with no layer, for an unknown cause. So the zero of these shifts is unsure by about that much, and those from the blank were mostly more negative than the measured ones. This layer's mean shift is negative from the blank and positive from the stack with no layer, so the calculation doesn't show which way it moves a threshold.", "threshold_shift_of_all_cells_V": {"mean": -0.107, "standard_error": 0.071, "cells": 124, "mean_from_the_stack_with_no_layer": 0.168}, "r2SCAN": {"vacuum_step_hafnia_less_silica_eV": -1.542, "slab_gap_eV": 3.762, "highest_filled_state_shares": {"Si": 0.0, "O": 0.96, "Hf": 0.01, "Ge": 0.02, "In": 0.01}, "lowest_empty_state_shares": {"Si": 0.04, "O": 0.57, "Hf": 0.07, "Ge": 0.13, "In": 0.19}, "threshold_shift_V": 0.016, "largest_force_left_eV_per_angstrom": 0.098, "dopants": {"Ge": {"effective_coordination_number": 4.08, "oxygen_bond_angstrom": 1.781, "share_of_its_oxygens_on_Si": 0.26, "share_of_its_oxygens_on_Hf": 0.61}, "In": {"effective_coordination_number": 4.2, "oxygen_bond_angstrom": 2.078, "share_of_its_oxygens_on_Si": 0.56, "share_of_its_oxygens_on_Hf": 0.56}}, "Si_O_Si_bridges": 42, "oxygens_on_one_Si": 12, "O_O_bonds": 0}, "structure_from_the_learned_potentials": {"cell_angstrom": [10.5, 10.5, 29.0], "elements": "Si Si O O Si O Si O Si Si O O O O O O Si O O Si O O Si O O O O O Si O O O O Si O O Si Si O O Si O Si Si O O Si Si O O O O O O Si O O O O O O O Si O O Si O Si Si O O Si O O O Hf Hf O Hf Hf O Hf Hf O O O O O O Hf O O O O O O O O O Hf Hf O O O Hf Hf O O O Hf O O O O Hf O Hf O O Hf Hf O Hf Hf Hf Hf O O O O O Hf O Hf O O O O O Hf O O O Hf Ge O Ge O O Ge Ge O O O O In O O O O O Ge Ge O O In O", "tags": "10101111000111100010000110110000000110011110001110101001110001100001000111221222111212212211122122212112111212222121112212112121112222112121112211111111111111111111111", "positions_angstrom": [[1.716, 4.554, 12.761], [3.743, 7.962, 6.093], [1.644, 7.986, 14.278], [6.683, 7.696, 7.988], [9.935, 4.802, 10.807], [1.102, 7.771, 9.438], [4.304, 8.47, 16.46], [2.732, 5.634, 9.16], [7.82, 4.75, 7.146], [2.595, 2.684, 7.423], [5.491, 1.182, 6.26], [1.23, 0.365, 13.171], [2.938, 4.846, 11.755], [5.914, 8.92, 16.507], [6.416, 9.658, 9.956], [7.615, 5.301, 8.665], [2.109, 6.927, 8.403], [10.08, 1.79, 8.259], [6.47, 6.982, 10.336], [6.416, 6.373, 8.873], [4.412, 10.348, 8.222], [3.906, 3.559, 7.742], [4.159, 0.345, 6.685], [6.577, 8.328, 12.272], [3.455, 9.578, 15.684], [9.396, 4.462, 6.983], [4.685, 3.008, 12.511], [4.718, 0.974, 10.731], [6.806, 7.455, 6.377], [1.114, 6.364, 7.271], [6.284, 1.548, 8.756], [2.072, 2.208, 8.859], [2.573, 7.153, 5.241], [4.028, 4.717, 8.863], [5.128, 5.672, 8.21], [0.255, 3.83, 9.81], [9.922, 7.692, 9.488], [6.64, 1.864, 7.191], [7.368, 5.939, 6.121], [0.339, 5.169, 12.141], [0.587, 1.656, 12.473], [8.591, 4.019, 11.284], [7.14, 8.437, 10.717], [9.496, 8.738, 6.448], [3.752, 9.564, 5.793], [1.523, 3.654, 6.749], [5.28, 1.52, 12.179], [0.569, 2.285, 9.455], [4.765, 4.143, 10.172], [0.493, 5.216, 5.053], [6.731, 6.781, 14.184], [6.892, 3.44, 6.914], [6.911, 1.702, 12.082], [9.544, 8.254, 8.01], [1.056, 6.641, 5.679], [9.678, 6.177, 10.008], [8.77, 8.469, 10.454], [0.527, 1.452, 10.841], [3.296, 7.754, 7.658], [2.926, 1.389, 6.532], [8.011, 1.134, 6.793], [9.501, 1.827, 16.198], [4.484, 4.397, 11.737], [10.473, 7.84, 5.496], [5.292, 7.533, 5.761], [9.605, 1.288, 6.765], [10.063, 10.273, 6.383], [5.433, 0.346, 9.423], [0.107, 3.94, 6.045], [7.954, 8.522, 5.906], [10.096, 2.412, 5.657], [5.717, 7.047, 12.92], [3.295, 2.331, 20.074], [8.434, 9.266, 20.107], [1.884, 4.056, 22.13], [8.604, 0.554, 23.512], [8.287, 5.334, 14.949], [4.602, 7.56, 21.936], [3.357, 0.557, 23.521], [6.018, 2.306, 22.411], [3.125, 0.605, 18.259], [1.845, 9.446, 18.661], [1.905, 2.233, 18.529], [9.854, 4.059, 21.925], [0.202, 3.998, 18.032], [9.853, 0.557, 21.929], [4.653, 2.31, 23.888], [5.752, 9.38, 20.185], [4.603, 0.56, 21.933], [0.77, 5.807, 22.411], [8.047, 3.756, 18.387], [8.382, 2.043, 19.965], [8.496, 5.749, 19.93], [9.852, 7.558, 21.926], [1.883, 7.558, 22.131], [8.342, 7.59, 18.174], [9.901, 2.309, 23.885], [7.461, 9.308, 23.935], [7.46, 5.802, 23.94], [7.054, 9.183, 18.556], [6.018, 9.307, 22.413], [8.633, 10.396, 17.886], [2.278, 5.279, 14.121], [2.21, 2.307, 23.947], [9.626, 7.542, 19.782], [9.629, 0.444, 19.802], [3.159, 6.093, 19.646], [2.211, 9.307, 23.946], [0.497, 9.387, 20.307], [3.355, 7.557, 23.523], [7.132, 0.556, 22.12], [4.603, 4.064, 21.936], [1.883, 0.557, 22.133], [0.361, 9.344, 16.376], [0.77, 2.306, 22.415], [5.745, 2.404, 20.361], [7.024, 5.703, 18.514], [5.666, 5.754, 20.308], [9.902, 9.303, 23.886], [8.607, 7.553, 23.512], [9.554, 3.924, 19.805], [7.46, 2.304, 23.934], [4.465, 0.634, 19.804], [4.408, 7.641, 19.832], [0.769, 9.306, 22.414], [1.565, 5.717, 18.368], [7.133, 4.057, 22.121], [4.066, 6.968, 15.793], [5.886, 7.427, 18.509], [0.489, 2.363, 20.2], [7.13, 7.554, 22.128], [3.355, 4.056, 23.522], [9.902, 5.804, 23.883], [8.606, 4.054, 23.51], [0.471, 5.609, 20.133], [6.168, 0.864, 18.465], [4.652, 5.807, 23.897], [8.491, 10.123, 15.037], [2.21, 5.807, 23.942], [4.257, 4.178, 19.811], [7.323, 5.556, 16.549], [2.799, 4.087, 18.331], [4.654, 9.309, 23.892], [6.016, 5.804, 22.419], [8.142, 2.858, 12.558], [5.456, 5.563, 12.314], [0.429, 7.72, 15.6], [0.577, 0.572, 18.366], [4.777, 0.494, 13.299], [3.004, 6.849, 14.403], [6.862, 2.49, 18.939], [1.668, 2.458, 16.47], [1.243, 6.441, 16.464], [7.583, 3.865, 13.843], [9.318, 7.236, 15.022], [7.448, 8.452, 15.144], [9.999, 4.404, 15.316], [3.198, 9.367, 20.162], [9.561, 1.917, 12.968], [1.492, 2.959, 12.918], [4.189, 7.591, 13.243], [9.51, 0.087, 16.366], [0.117, 3.174, 16.334], [0.792, 7.654, 18.612], [5.66, 3.926, 18.398], [2.987, 10.287, 13.898], [3.55, 8.338, 17.918]]}, "structure_after_r2SCAN": {"cell_angstrom": [10.5, 10.5, 29.0], "elements": "Si Si O O Si O Si O Si Si O O O O O O Si O O Si O O Si O O O O O Si O O O O Si O O Si Si O O Si O Si Si O O Si Si O O O O O O Si O O O O O O O Si O O Si O Si Si O O Si O O O Hf Hf O Hf Hf O Hf Hf O O O O O O Hf O O O O O O O O O Hf Hf O O O Hf Hf O O O Hf O O O O Hf O Hf O O Hf Hf O Hf Hf Hf Hf O O O O O Hf O Hf O O O O O Hf O O O Hf Ge O Ge O O Ge Ge O O O O In O O O O O Ge Ge O O In O", "tags": "10101111000111100010000110110000000110011110001110101001110001100001000111221222111212212211122122212112111212222121112212112121112222112121112211111111111111111111111", "positions_angstrom": [[1.686, 4.592, 12.774], [3.743, 7.962, 6.093], [1.437, 7.921, 14.466], [6.683, 7.696, 7.988], [9.927, 4.815, 10.795], [1.097, 7.774, 9.435], [3.964, 8.506, 16.632], [2.726, 5.628, 9.151], [7.82, 4.75, 7.146], [2.595, 2.684, 7.423], [5.491, 1.182, 6.26], [1.226, 0.42, 13.197], [2.924, 4.909, 11.798], [5.548, 8.928, 16.825], [6.39, 9.648, 9.984], [7.615, 5.301, 8.665], [2.109, 6.927, 8.403], [10.08, 1.79, 8.259], [6.475, 6.962, 10.335], [6.416, 6.373, 8.873], [4.412, 10.348, 8.222], [3.906, 3.559, 7.742], [4.159, 0.345, 6.685], [6.505, 8.308, 12.289], [3.211, 9.634, 15.787], [9.396, 4.462, 6.983], [4.697, 3.069, 12.512], [4.711, 0.996, 10.737], [6.806, 7.455, 6.377], [1.114, 6.364, 7.271], [6.284, 1.548, 8.756], [2.072, 2.208, 8.859], [2.573, 7.153, 5.241], [4.028, 4.717, 8.863], [5.128, 5.672, 8.21], [0.252, 3.836, 9.808], [9.91, 7.698, 9.493], [6.64, 1.864, 7.191], [7.368, 5.939, 6.121], [0.317, 5.193, 12.131], [0.563, 1.695, 12.485], [8.58, 4.036, 11.268], [7.107, 8.416, 10.756], [9.496, 8.738, 6.448], [3.752, 9.564, 5.793], [1.523, 3.654, 6.749], [5.27, 1.575, 12.174], [0.568, 2.291, 9.458], [4.745, 4.188, 10.201], [0.493, 5.216, 5.053], [6.596, 6.808, 14.347], [6.892, 3.44, 6.914], [6.9, 1.73, 12.046], [9.544, 8.254, 8.01], [1.056, 6.641, 5.679], [9.677, 6.176, 9.983], [8.744, 8.456, 10.464], [0.503, 1.474, 10.854], [3.296, 7.754, 7.658], [2.926, 1.389, 6.532], [8.011, 1.134, 6.793], [9.149, 1.654, 16.255], [4.475, 4.473, 11.766], [10.473, 7.84, 5.496], [5.292, 7.533, 5.761], [9.605, 1.288, 6.765], [10.063, 10.273, 6.383], [5.431, 0.346, 9.436], [0.107, 3.94, 6.045], [7.954, 8.522, 5.906], [10.096, 2.412, 5.657], [5.654, 7.118, 13.05], [2.731, 2.228, 20.289], [7.89, 9.209, 20.337], [1.302, 3.978, 22.312], [8.022, 0.477, 23.693], [8.061, 5.293, 15.04], [4.02, 7.483, 22.118], [2.775, 0.479, 23.703], [5.436, 2.229, 22.593], [2.56, 0.512, 18.459], [1.31, 9.332, 18.768], [1.375, 2.153, 18.726], [9.273, 3.982, 22.107], [-0.294, 3.834, 18.21], [9.272, 0.48, 22.111], [4.071, 2.233, 24.069], [5.197, 9.326, 20.391], [4.021, 0.483, 22.115], [0.189, 5.729, 22.593], [7.512, 3.62, 18.52], [7.809, 2.009, 20.234], [7.958, 5.728, 19.901], [9.27, 7.481, 22.108], [1.301, 7.481, 22.313], [7.995, 7.845, 18.17], [9.319, 2.232, 24.067], [6.879, 9.23, 24.117], [6.878, 5.725, 24.122], [6.528, 9.262, 18.775], [5.436, 9.229, 22.595], [8.084, 10.55, 18.177], [2.184, 5.303, 14.167], [1.628, 2.23, 24.128], [9.076, 7.526, 19.908], [9.096, 0.412, 20.003], [2.661, 6.019, 19.803], [1.63, 9.23, 24.128], [-0.042, 9.357, 20.438], [2.774, 7.48, 23.705], [6.551, 0.479, 22.302], [4.021, 3.987, 22.118], [1.301, 0.48, 22.315], [0.161, 9.17, 16.724], [0.188, 2.229, 22.597], [5.178, 2.362, 20.534], [6.419, 5.521, 18.618], [5.125, 5.639, 20.479], [9.32, 9.226, 24.068], [8.025, 7.476, 23.694], [9.019, 3.857, 19.964], [6.878, 2.227, 24.116], [3.871, 0.524, 20.008], [3.923, 7.567, 19.986], [0.187, 9.229, 22.596], [1.063, 5.595, 18.581], [6.551, 3.98, 22.303], [3.83, 7.013, 15.933], [5.531, 7.362, 18.773], [-0.084, 2.242, 20.369], [6.548, 7.477, 22.309], [2.774, 3.979, 23.704], [9.32, 5.727, 24.064], [8.024, 3.977, 23.692], [-0.087, 5.474, 20.335], [5.598, 0.788, 18.681], [4.071, 5.73, 24.079], [8.242, 9.709, 15.566], [1.628, 5.73, 24.124], [3.726, 4.083, 20.012], [7.056, 5.695, 16.694], [2.295, 3.971, 18.554], [4.073, 9.232, 24.074], [5.434, 5.727, 22.6], [8.118, 2.884, 12.532], [5.403, 5.655, 12.366], [0.267, 7.614, 15.786], [-0.006, 0.484, 18.43], [4.754, 0.595, 13.336], [2.878, 6.887, 14.466], [6.338, 2.383, 19.146], [1.291, 2.348, 16.668], [1.018, 6.34, 16.716], [7.494, 3.897, 13.793], [9.21, 7.029, 15.204], [7.311, 7.981, 16.016], [9.689, 4.289, 15.5], [2.66, 9.245, 20.316], [9.541, 1.975, 12.992], [1.477, 2.996, 12.912], [4.096, 7.635, 13.369], [9.221, -0.032, 16.765], [-0.278, 3.003, 16.473], [0.304, 7.516, 18.871], [5.126, 3.848, 18.552], [2.982, 10.48, 14.015], [3.139, 8.325, 18.055]]}, "run_times": ["melt and quench of 2 cells with the learned potential PET-MAD, 64 runs (167 atoms): 2,345 to 8,513 s each on 4 vCPUs (AMD EPYC, Intel Xeon).", "r²SCAN relaxation, 126 runs (167 atoms): 116 to 744 s each on 16 vCPUs (AMD EPYC, Intel Xeon).", "HSE06 single point, 4 runs (167 atoms): 436 to 985 s each on 16 vCPUs (AMD EPYC, Intel Xeon).", "r²SCAN relaxation (167 atoms): 988 s on 16 vCPUs (Intel Xeon)."]}